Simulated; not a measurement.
{"formula": "Sr3Ag3Sn8", "space_group": "C2/m", "property": "Bader charges", "method": {"name": "r²SCAN, with Bader's analysis of the density", "program": "our DFT code", "known_error": "In our tests on over 100 crystals, our DFT code's and VASP's mean charges of an element differed by 0.01 e in the median, and by about 0.3 e at most, in perchlorates, where our DFT code's match a calculation with all the electrons."}, "notes": ["Sites are numbered by element in the order of the structure's list, and are given only where an element's atoms differ by 0.05 e or more.", "A Bader charge is not an oxidation state: in a salt it's usually smaller, and in an alloy it also counts how the atoms share the space.", "Our own script averages the atoms' charges, and gives any maximum of the density on a bond between two like atoms of a non-metal or metalloid to those atoms.", "Electrons between the atoms, as in an electride, count as an atom's unless the density has a maximum there.", "The values leave out spin–orbit coupling.", "The remaining notes are on the crystal's structure and ground state.", "r²SCAN puts grey tin, the reference for Sn, about 0.1 eV per atom too far below white tin, the metal (against the real difference in Mehl et al., arXiv:2010.07168). So a metal's formation energy can be about 0.1 eV too high for each Sn atom, as our fit to measured intermetallics also finds, with a wide scatter. That changes its energy above the hull only where elemental Sn is a competing phase."], "structure": {"cell": {"a": 17.524, "b": 5.042, "c": 10.525, "beta": 125.02}, "sites": [["Sr", "2a", 0, 0, 0], ["Sr", "4i", 0.3004, 0, 0.3113], ["Ag", "2c", 0, 0, 0.5], ["Ag", "4i", 0.3387, 0, 0.6915], ["Sn", "4i", 0.1415, 0, 0.4212], ["Sn", "4i", 0.1519, 0, 0.8735], ["Sn", "4i", 0.3505, 0, 0.9668], ["Sn", "4i", 0.499, 0, 0.3132]], "relaxed_in": "r²SCAN", "starting_structure": "a calculated one from the Alexandria database"}, "values": {"mean_charges_e": {"Sr": 1.38, "Ag": -0.43, "Sn": -0.36}, "charges_of_unlike_sites_e": {"Ag1": -0.23, "Ag2": -0.53, "Sn1": -0.43, "Sn2": -0.34, "Sn3": -0.47, "Sn4": -0.18}, "mean_basin_volumes_Å3": {"Sr": 20.6, "Ag": 24.6, "Sn": 30.6}}, "ground_state": {"method": "r²SCAN", "program": "our DFT code", "energy_above_hull_meV_per_atom": 68, "magnetic_order": "none"}, "run_times": {"this_property": ["Our DFT code, r²SCAN single point with Bader charges (14 atoms, 240 k-points): 22 s on 16 vCPUs (AMD EPYC)."]}}